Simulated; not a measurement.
{"formula": "Y8GeSe4S3", "space_group": "R-3m", "property": "electric field gradients and quadrupole couplings", "method": {"name": "r²SCAN", "program": "dft", "known_error": "In our tests on 74 crystals, 83 quadrupole couplings of various elements lay typically 10% from the measured ones, and within 25% four times in five, though small ones can be far off."}, "notes": ["The gradients are for atoms at rest. Vzz is the tensor's principal value of largest size. A coupling is the size of eQVzz/h, for the isotope's tabulated quadrupole moment Q (Stone, IAEA, INDC(NDS)-0833, 2021). A site's number counts its element's sites in the structure's order."], "caution": "Some of these results are doubtful; see the notes after them.", "values": {"sites": {"Y1": {"Vzz_1e21_V_per_m2": -0.27, "asymmetry": 0.0}, "Y2": {"Vzz_1e21_V_per_m2": -4.15, "asymmetry": 0.08}, "Ge": {"Vzz_1e21_V_per_m2": -0.12, "asymmetry": 0.0, "isotope": "73Ge", "quadrupole_coupling_size_MHz": 0.554, "highest_NQR_line_MHz": 0.092}, "Se1": {"Vzz_1e21_V_per_m2": 1.76, "asymmetry": 0.0}, "Se2": {"Vzz_1e21_V_per_m2": -2.2, "asymmetry": 0.67}, "S": {"Vzz_1e21_V_per_m2": -0.84, "asymmetry": 0.17, "Vzz_axis": "at right angles to c", "isotope": "33S", "quadrupole_coupling_size_MHz": 1.42, "highest_NQR_line_MHz": 0.712}}}, "structure": {"cell": {"a": 8.014, "c": 19.957}, "sites": [["Y", "6c", 0, 0, 0.2578], ["Y", "18h", 0.1662, 0.8338, 0.5897], ["Ge", "3a", 0, 0, 0], ["Se", "3b", 0, 0, 0.5], ["Se", "9d", 0.5, 0, 0.5], ["S", "9e", 0.5, 0, 0]], "relaxed_in": "r²SCAN", "starting_structure": "a calculated one from the Alexandria database"}, "ground_state": {"method": "r²SCAN", "program": "dft", "energy_above_hull_meV_per_atom": 4, "magnetic_order": "none"}, "notes_on_the_results": {"notes": ["At S, a coarser mesh of k-points changes the gradient by 6%.", "By Löwdin's projections, S's p orbital along the axis of Vzz holds 1.57 electrons, and the two across it 1.57 each on average. These counts move charge from anions to cations, so they compare only between sites with like neighbours, and to about 0.03 electron. In our tests an imbalance of under 0.2 electron followed the gradient poorly.", "At Y1, Y2, Ge, Se1 and Se2, a coarser mesh of k-points may change the gradient by up to a quarter, or by 0.04 × 10²¹ V/m² where it is small."]}, "run_times": {"this_property": ["r²SCAN single point with electric field gradients (16 atoms, 8×8×8 k-mesh): 16 s on 16 vCPUs (AMD EPYC).", "r²SCAN single point with electric field gradients (16 atoms, 6×6×6 k-mesh): 28 s on 4 vCPUs (AMD EPYC).", "r²SCAN single point (16 atoms, 700 k-points): 26 s on 16 vCPUs (AMD EPYC).", "Together these used 13 vCPU-minutes."]}}